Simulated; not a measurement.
{"formula": "Y5PSe4", "space_group": "I4/mmm", "property": "band gap", "method": {"name": "HSE06, without phonons or spin–orbit coupling", "program": "dft", "known_error": "In our tests HSE06 closed several narrow gaps, of up to 0.3 eV, and an optical one of 0.75 eV. A zero can also be false where the real crystal has a lower symmetry."}, "notes": ["The calculation keeps the crystal's symmetry, so it could miss a gap that needs orbitals or charges to order, or atoms to pair."], "structure": {"cell": {"a": 4.042, "c": 29.036}, "sites": [["Y", "2a", 0, 0, 0], ["Y", "4e", 0, 0, 0.205], ["Y", "4e", 0, 0, 0.4068], ["P", "2b", 0, 0, 0.5], ["Se", "4e", 0, 0, 0.102], ["Se", "4e", 0, 0, 0.3043]], "relaxed_in": "r²SCAN", "starting_structure": "a calculated one from the Alexandria database"}, "values": {"band_gap_eV": 0.0}, "ground_state": {"method": "r²SCAN", "program": "dft", "energy_above_hull_meV_per_atom": 26, "band_gap_eV": 0.0, "magnetic_order": "none"}, "run_times": {"this_property": ["HSE06 single point with band energies (10 atoms, 81 k-points, bands at 6 k-points): 31 s on 16 vCPUs (AMD EPYC)."]}}